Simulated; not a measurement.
{"material": "amorphous Ge₄₂Sb₂₁Te₃₇", "family": "selector and phase-change alloys", "design": {"base": "Ge", "second": "Te", "second_percent": 37, "third": "Sb", "third_percent": 21, "fourth": null, "fourth_percent": 0}, "nominal_atomic_percent": {"Ge": 42.0, "Sb": 21.0, "Te": 37.0}, "method": "One cell of this glass, which learned potentials quenched from the melt and DFT then relaxed. One cell's values scatter about the glass's. The melts were cooled under a load, which was chosen to bring six trial glasses near their measured densities. So fast a quench leaves more disorder than a real glass has, and the composition may really crystallise or unmix. VASP then calculated the cells in r²SCAN+rVV10 at one k-point, without spin. A cell counts as relaxed if no force is over 0.15 eV/Å. A learned potential proposes how the ions follow a strain or a field, and directions in which it slides are pinned. That can leave one cell's modulus a fifth too high. The moduli are Voigt's averages, an upper bound. Neighbours are counted within 0.4 Å of the sum of their covalent radii but not across four-membered rings, and their means are over the atoms. The mean bond length averages each kind of bond's median. The formation energy is from the elements' crystals and molecules, whose runs had their own cutoff and k-meshes, with no correction. The electrons' responses are plain r²SCAN's. The spectrum is of independent electrons on a finer mesh, with the empty bands raised by HSE06's shift. Tauc's line is fitted where α is 100,000 to 400,000 per cm. The index is at 1550 nm, from that spectrum alone. The index leaves out the defects' absorption, below the Tauc gap or under 0.25 eV in r²SCAN. A nearly gapless cell's index can be a fifth from the others'.", "check_against_measurements": {"summary": "Against measurements on chalcogenide films and glasses, this method's mean error, and its root-mean-square error in a change, were: density 3% low and 4% (32 cases, and 1 with no value); Young's modulus 14% low and 20% (32 cases); index 7% high and 11% (18 cases); dielectric constant κ 4% high and 24% (8 cases, and 2 with no value); Tauc gap 22% low and 29% (27 cases). Over amorphous materials of all sorts, they were 1% high and 2% for 50 bond lengths, and 1% high and 13% for 53 coordination numbers. Between like materials the Tauc gap did no better than predicting no change. There were too few cases to judge dielectric constant κ. No formation energy or thermal conductivity was compared.", "properties": {"density": {"bar": "met", "least_change_taken_as_resolved": "10%"}, "Young's modulus": {"bar": "missed, with an error in a change of 20%, against a bar of 13% and 44% for predicting no change", "least_change_taken_as_resolved": "22%"}, "refractive index": {"bar": "missed, with an error in a change of 11%, against a bar of 3.5% and 22% for predicting no change", "least_change_taken_as_resolved": "13%"}, "mean bond length": {"bar": "missed, with an error in a change of 2.7% among films, against a bar of 2% and 22% for predicting no change", "least_change_taken_as_resolved": "4%"}, "mean coordination number": {"bar": "missed, with an error in a change of 13% (15% among films), against a bar of 10% and 69% for predicting no change", "least_change_taken_as_resolved": "17%"}}, "failed": {"Tauc gap, between like materials": "an error in a change of 29%, against a bar of 9% and 24% for predicting no change"}}, "atoms_in_the_cell": {"Ge": 43, "Sb": 22, "Te": 38}, "density_g_per_cm3": 5.679, "youngs_modulus_gpa": 32.488, "mean_coordination": 3.107, "mean_bond_length_angstrom": 2.692, "formation_energy_ev_per_atom": 0.095, "bulk_modulus_gpa": 25.546, "shear_modulus_gpa": 12.611, "failures": [], "structure_from_the_learned_potential": {"cubic_cell_side_angstrom": 14.521, "positions_angstrom": {"Ge": [[9.433, 3.574, 2.954], [5.4, 3.411, 2.52], [4.224, 9.892, 8.388], [4.377, 12.238, 5.26], [5.058, 9.859, 1.816], [1.757, 9.68, 7.609], [3.295, 3.143, 0.931], [9.82, 1.213, 2.347], [4.608, 5.439, 3.812], [5.546, 5.367, 7.714], [10.953, 9.842, 3.71], [11.46, 4.644, 3.79], [7.441, 8.448, 5.907], [5.079, 0.151, 5.607], [9.783, 10.954, 1.825], [12.744, 8.418, 2.754], [5.462, 13.79, 1.866], [9.857, 9.646, 8.802], [0.303, 3.305, 9.368], [4.736, 1.156, 3.364], [11.408, 6.422, 5.484], [1.734, 13.101, 2.628], [4.511, 7.428, 8.722], [13.752, 9.526, 6.666], [9.611, 7.967, 4.598], [1.338, 6.811, 4.51], [7.831, 12.695, 1.847], [6.683, 5.159, 11.861], [7.344, 8.679, 11.287], [2.838, 1.084, 14.049], [3.341, 1.133, 7.002], [13.027, 1.531, 9.62], [13.553, 7.658, 5.007], [5.671, 13.127, 9.152], [4.27, 7.471, 2.36], [12.516, 10.955, 10.688], [3.984, 12.02, 2.751], [1.789, 6.478, 11.177], [2.204, 0.881, 3.49], [11.53, 12.622, 8.958], [10.587, 1.89, 9.573], [5.342, 2.042, 9.563], [0.985, 8.821, 11.869]], "Sb": [[6.73, 3.55, 0.138], [0.029, 3.801, 13.394], [9.195, 4.931, 0.746], [10.914, 0.603, 12.983], [11.255, 5.329, 7.906], [2.762, 12.178, 12.31], [1.533, 1.865, 11.852], [10.915, 0.646, 5.956], [6.725, 5.802, 5.379], [0.645, 11.029, 3.93], [12.157, 14.425, 2.318], [9.618, 2.929, 7.298], [9.359, 8.79, 0.291], [8.194, 7.153, 2.332], [7.56, 3.016, 4.718], [13.982, 10.02, 0.89], [12.52, 11.5, 5.21], [6.119, 11.059, 6.963], [2.354, 4.312, 4.862], [2.674, 5.222, 13.857], [4.853, 13.87, 13.692], [6.685, 9.418, 13.983]], "Te": [[13.782, 4.395, 7.175], [6.865, 0.682, 7.469], [12.423, 5.957, 1.703], [13.214, 8.495, 13.175], [12.643, 2.256, 4.35], [7.045, 10.496, 3.401], [3.688, 3.738, 11.573], [3.409, 3.767, 7.662], [8.247, 7.652, 8.367], [3.116, 14.195, 9.143], [4.901, 7.193, 11.286], [6.475, 0.275, 11.339], [12.382, 8.792, 8.891], [0.82, 10.873, 10.11], [4.93, 10.922, 10.767], [12.431, 2.027, 0.458], [9.623, 14.043, 10.11], [1.686, 7.162, 1.863], [1.029, 13.698, 0.195], [9.521, 10.611, 11.163], [8.92, 6.653, 12.086], [11.827, 12.034, 0.425], [2.597, 9.792, 13.787], [1.063, 1.317, 5.819], [8.397, 0.045, 4.246], [5.421, 6.422, 0.179], [1.94, 6.879, 8.525], [13.413, 14.385, 11.61], [13.836, 5.227, 11.044], [1.862, 12.198, 6.255], [8.266, 0.949, 0.263], [13.28, 14.229, 7.734], [3.207, 8.445, 5.348], [1.064, 2.99, 2.315], [10.275, 3.121, 11.839], [7.222, 4.181, 9.366], [7.537, 12.076, 13.701], [9.85, 11.602, 7.083]]}}, "structure_relaxed_by_dft": {"cubic_cell_side_angstrom": 14.603, "positions_angstrom": {"Ge": [[9.504, 3.54, 3.125], [5.817, 3.374, 2.906], [4.173, 9.848, 8.377], [4.487, 12.354, 5.11], [5.071, 9.866, 1.771], [1.823, 9.715, 7.293], [3.366, 3.064, 0.807], [9.738, 1.069, 2.735], [4.587, 5.372, 3.767], [5.495, 5.315, 7.807], [10.975, 9.905, 3.726], [11.544, 4.668, 3.859], [7.531, 8.524, 5.977], [5.363, 0.123, 5.422], [9.895, 11.057, 1.781], [12.747, 8.462, 2.762], [5.609, 13.936, 1.577], [10.27, 9.622, 9.011], [0.365, 3.463, 9.361], [4.799, 1.148, 3.202], [11.488, 6.477, 5.519], [1.833, 13.178, 2.501], [4.382, 7.36, 8.793], [13.876, 9.503, 6.599], [9.675, 7.995, 4.654], [1.299, 6.817, 4.404], [7.864, 12.639, 1.889], [6.659, 5.11, 11.908], [7.389, 8.766, 11.278], [2.706, 1.048, 14.032], [3.602, 1.015, 6.899], [13.111, 1.65, 9.74], [13.635, 7.673, 4.962], [6.128, 13.038, 9.052], [4.27, 7.408, 2.273], [12.556, 11.915, 11.341], [4.121, 12.131, 2.582], [1.66, 6.514, 11.209], [2.292, 0.858, 3.464], [11.41, 12.878, 9.223], [10.673, 2.016, 9.799], [5.501, 1.886, 9.531], [0.658, 8.825, 11.871]], "Sb": [[6.587, 3.646, 0.361], [14.551, 3.561, 13.18], [9.189, 4.844, 0.848], [10.866, 0.691, 13.306], [11.441, 5.476, 7.992], [2.448, 12.08, 12.043], [1.67, 1.757, 11.651], [11.178, 0.919, 6.041], [6.624, 5.919, 5.476], [0.675, 11.125, 3.765], [12.235, 0.078, 2.634], [9.837, 3.055, 7.48], [9.329, 8.849, 0.321], [8.28, 7.145, 2.407], [7.596, 3.281, 4.938], [14.023, 10.019, 0.924], [12.666, 11.534, 5.193], [6.011, 11.183, 6.982], [2.324, 4.365, 4.841], [2.388, 5.103, 13.894], [4.788, 13.994, 13.531], [6.683, 9.535, 14.02]], "Te": [[13.879, 4.414, 7.112], [7.106, 0.562, 7.447], [12.498, 5.985, 1.749], [13.052, 8.537, 13.353], [12.988, 2.424, 4.401], [6.988, 10.535, 3.422], [3.5, 4.004, 11.506], [3.505, 3.527, 7.846], [8.461, 7.799, 8.472], [3.558, 14.163, 9.072], [4.937, 7.202, 11.328], [6.476, 1.149, 12.074], [12.755, 8.582, 8.782], [0.403, 11.054, 10.2], [4.747, 10.883, 10.744], [12.588, 2.004, 0.59], [9.461, 14.343, 10.241], [1.65, 7.268, 1.814], [0.923, 13.794, 0.145], [9.709, 10.599, 11.367], [8.865, 6.717, 12.194], [11.981, 12.202, 0.555], [2.334, 9.82, 13.728], [1.234, 1.128, 5.861], [8.384, 13.985, 4.25], [5.345, 6.309, 0.142], [1.804, 6.856, 8.544], [13.52, 14.562, 11.756], [13.804, 5.287, 11.017], [1.934, 12.206, 6.126], [8.434, 0.892, 0.479], [13.152, 14.409, 7.822], [3.186, 8.411, 5.367], [1.177, 3.035, 2.376], [10.313, 3.218, 12.092], [7.266, 4.224, 9.395], [7.588, 12.112, 13.616], [10.05, 11.585, 7.309]]}}, "run_times": ["melt and quench on a learned NEP in LAMMPS, and an anneal on PET-MAD-S 1.6, 6 runs (97 to 103 atoms): 875 to 1,400 s each on 4 vCPUs (AMD EPYC).", "r²SCAN+rVV10 relaxation in VASP, 6 runs (97 to 103 atoms): 593 to 1,375 s each on 16 vCPUs (AMD EPYC, Intel Xeon).", "r²SCAN response to a field in VASP, with no result, 3 runs: 92 to 192 s each on 16 vCPUs (AMD EPYC).", "r²SCAN+rVV10 elastic constants in VASP, 6 runs (97 to 103 atoms): 926 to 1,455 s each on 16 vCPUs (AMD EPYC, Intel Xeon).", "HSE06 levels in VASP, 4 runs (97 to 103 atoms): 198 to 388 s each on 16 vCPUs (AMD EPYC).", "r²SCAN optical spectrum in VASP, 4 runs (97 to 103 atoms): 417 to 567 s each on 16 vCPUs (AMD EPYC, Intel Xeon).", "r²SCAN response to a field in VASP (103 atoms): 3,742 s on 16 vCPUs (AMD EPYC).", "r²SCAN+rVV10 force constants in VASP (103 atoms): 1,043 s on 16 vCPUs (AMD EPYC)."]}